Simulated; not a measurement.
{"formula": "Pt3Pb", "space_group": "Pm-3m", "property": "orbital make-up of the electronic states", "method": {"name": "r²SCAN, with Löwdin's projections of the states", "program": "our DFT code", "known_error": "In our tests on 61 crystals, our DFT code and VASP agreed within 0.05 eV on a centre and 1 point on a share nine times in ten, but another choice of orbitals often changes a share by 10 to 60% of itself, and typically moves a centre by 0.1 eV, or by 0.3 for an early metal's d and 0.7 for a metal's p."}, "notes": ["Our DFT code projects the states on free atoms' orbitals, made orthogonal by Löwdin's method, and our own script averages over energy, so counts and shares are approximate.", "A shell's centre is the mean energy of the middle 80% of its filled states, over all its element's atoms, and its marks are the means around their 10% and 90% points. Its count includes its share of the bonds, so a formally empty shell has one too.", "Energies are from the Fermi level, and states are counted down to −12 eV, or −17 for Pb 6s and Pb 6p. A shell may have gaps between its marks, so its centre is a mean and needn't be a level. Weight in a distant band can pull a mark far out, and the centre too.", "Densities of states are of both spins, and are converged to about 5%, except beside narrow peaks and in dips. Those at the Fermi level are averaged over about 0.1 eV, so beside a steep edge they take in its tail.", "The rest of the states lies in shells that aren't named, such as most elements' outer s, or in no orbital, as between the atoms. Most metals' empty p shells aren't projected on, so their neighbours' counts and shares take in part of that weight.", "These states are calculated without spin–orbit coupling, which would split Pb 6p and Pt 5d."], "values": {"filled_shells": {"Pt 5d": {"electrons_per_atom": 9.1, "centre_eV": -3.21, "lower_mark_eV": -5.5, "upper_mark_eV": -1.2}, "Pb 6s": {"electrons_per_atom": 1.6, "centre_eV": -9.25, "lower_mark_eV": -11.3, "upper_mark_eV": -1.5}, "Pb 6p": {"electrons_per_atom": 2.3, "centre_eV": -5.22, "lower_mark_eV": -7.3, "upper_mark_eV": -2.5}}, "states_at_the_fermi_level_per_eV_per_atom": 0.29, "mean_states_per_eV_per_atom_in_ranges_from_the_fermi_level": {"−1.5 to 0 eV": 0.72, "−0.3 to 0 eV": 0.39, "0 to 0.3 eV": 0.16, "0 to 1.5 eV": 0.48}, "shares_at_the_fermi_level_percent": {"Pt 5d": 94, "Pb 6p": 5, "the rest": 1}, "states_at_the_fermi_level_per_eV_per_atom_of_its_element": {"Pt 5d": 0.36, "Pb 6s": 0.003, "Pb 6p": 0.056}}, "structure": {"cell": {"a": 4.093}, "sites": [["Pt", "3c", 0, 0.5, 0.5], ["Pb", "1a", 0, 0, 0]], "relaxed_in": "r²SCAN", "starting_structure": "a measured one from the Crystallography Open Database"}, "ground_state": {"method": "r²SCAN", "program": "our DFT code", "energy_above_hull_meV_per_atom": 37, "magnetic_order": "none"}, "notes_on_the_results": {"notes": ["Within 1.5 eV of the Fermi level the density of states, per eV and atom and averaged over about 0.1 eV, is highest (1.76) at the lower end of that range. Within 1.5 eV of the Fermi level it is lowest (0.12) at +0.20 eV.", "The remaining notes are on the crystal's structure and ground state.", "Spin–orbit coupling takes the ground state's density of states at the Fermi level from 0.29 to 0.36 per eV per atom."]}, "run_times": {"this_property": ["Our DFT code, r²SCAN single point with density of states (4 atoms, 9×9×9 k-mesh, 16×16×16 k-mesh for the density of states): 9 s on 4 vCPUs (AMD EPYC)."]}}